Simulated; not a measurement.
{"film": "amorphous In–Zn oxide (In:Zn = 2:1)", "defect": "one N in place of an O", "series": "N atoms in place of O in amorphous In–Zn oxide (In:Zn = 2:1), from site to site", "method": "Plane-wave PAW DFT in our DFT code, at the one k-point (¼, ¼, ¼) and at the film's own fixed lattice. r²SCAN found the structures, with the middle of a smooth cutoff at 330 eV in the searches and then at 540 eV. HSE06, DD-PBE0 and HISS are single points at those structures, at 510 eV. DD-PBE0 has 1/ε∞ = 0.246 of exact exchange, by the film's calculated ε∞, and HISS is a double range-separated hybrid. An even number of electrons was relaxed without spin, and then tested for a lower magnetic state in r²SCAN, but not in the hybrids. \"HSE06, relaxed\" is no single point, but has each structure converged again in HSE06. At each charge DFT relaxed starting structures about the site. Where a first round of those gave a form of the wanted sort, with an even number of electrons, a learned potential proposed more. The lowest form of that sort was taken, which needn't be the lowest in the cell. Where hops were searched, it then settled, step by step, into any lower minimum that it reaches with its charge kept, either over less than 0.2 eV or, if that minimum is no hop away, by a way no higher than its lowest hop. The film wasn't annealed about it. At −1 it's the ion N³⁻ at the chosen O's site, or within 2.5 Å of it. At 0 that N has one hole, and at +1 it's bonded to a neighbouring O, wherever the two then lie. A lone N with two holes, or one that is bonded to several O, wasn't searched. A single hole counts as trapped if two atoms have at least 0.45 of its spin in r²SCAN, by Hirshfeld's moments. r²SCAN tends to spread a hole, and to distort the film too little about it. It may find none where a hybrid would, and the hybrids' single points may bind one too weakly. That, or a missed form, would make the correlation energy U too low. A formation energy has the Fermi level at the same method's conduction edge, counts N from ½N₂ and O from ½O₂ at rest, and has Kumagai and Oba's correction for a charge's images. A level (q/q′) is the Fermi level at which those charges' lowest forms tie. Unless they say otherwise, levels are counted from the same method's conduction edge in the perfect cell, with its atoms at rest, so a positive one is in the band. The valence edge is that cell's highest filled level, and a level under it means that the holes would rather be in the band. Two charges' forms may lie at different places, and what is calculated from both then includes the energy of that move. The edges are from a 2×2×2 mesh through Γ. Electrons that spread over more than a quarter of the atoms are the band's, and give no value. Atoms' charges and spins, lengths and harmonic wavenumbers are r²SCAN's, the last with all but the defect's own atoms held. A free energy adds the ideal gases, those atoms' modes and an O₂'s spin states, less the chosen O's three modes for each O of the film that those atoms include or replace, and no other change in the film's vibrations or edges. To see whether the glass itself had relaxed, each of r²SCAN's forms was undone and relaxed, which can miss a gain. A form one hop away wasn't, and may include one. It's the end of a hop that was recorded, and others may end lower. In, Ga and Zn count as bonded to O, F or N within 2.65, 2.35 and 2.5 Å, and to Cl within 0.35 more. Two anions are bonded within 2.1 Å, or 2.3 with Cl. A metal's count of O leaves out an added O₂. Its bond to O is broken or made if it passes that length by 0.15 Å on both sides. Coordinates are in Å from the middle of the defect's anions, or from the O that has most of a lone hole, as are a form's distances to the chosen site and to other forms. The film's change leaves out any atom that is added or taken out, with its bonds.", "film's_making": "The film is modelled by 8 cubic, periodic and stoichiometric cells of 168 atoms, with no surface and no hydrogen of their own. A learned potential cooled each from a melt, at 30 K/ps from 1,900 to 700 K, at no pressure. Most compositions were cooled more slowly, but those like this one then tend to crystallise. r²SCAN relaxed the cells to zero pressure, though a cube keeps a shear stress of about 1 GPa, and aged them: it put a vacancy (neutral, and +2) or a proton at each O, or a hydride beside each metal atom, relaxed, undid that and relaxed again, and kept any form that was over 0.04 eV lower with no O–O or metal–metal bond. A wider search can still find lower ones. A sputtered or ALD film isn't made so, and its structure may differ.", "known_errors": "At 30 sites of ten such defects in three compositions, r²SCAN's search was repeated with up to twice the starts and other random shakes. Of their 55 forms, 51 kept their energy within 0.05 eV. The other four differed by 0.3 to 0.5 eV (20 to 35% of r²SCAN's mean gap), two each way, so a search can miss a lower form. In cells four times as large, relaxed again in r²SCAN at the lower cutoff and with no new search, 55 formation energies moved by 0.13 eV, and 39 levels by 0.12 (root mean squares; both about 9% of that gap). Those of charged added O, of two holes and of two trapped electrons moved by up to 0.5. At the same structures, 16 r²SCAN levels differed in VASP by 0.04 eV, and 47 formation energies by 0.08 (root mean squares; 3 and 6% of that gap). From each method's conduction edge, 27 two-electron levels of added O, and of N, F or Cl in an O's place, lay on average 0.60 eV higher in r²SCAN than in the RPA with G₀W₀'s edge, and 0.42 higher in HSE06 (20 and 14% of G₀W₀'s gap). DD-PBE0's and HISS's differed from the RPA's by 2 and 4% of it (root mean squares).", "lab_check": "No energy or level of this defect in an amorphous film was compared with a measurement, so those and their trends with composition are unchecked. In crystals, the enthalpies of making Zn₃N₂, GaN and InN from their metals' oxides and N₂, with O₂ given off, were compared with measured ones, at 298 K and with r²SCAN's harmonic modes. HSE06's were 8% too low (0.39 eV for each N; a root mean square), which misses our bar of 0.2 eV, DD-PBE0's 8%, r²SCAN's 6% and HISS's 3%. HSE06's changes between metals were off by 22% of the measured changes, within our bar of 50%. In crystalline ZnO, the (0/−1) level's depth under the conduction edge was compared with a measured optical threshold. HSE06's was 45% too shallow (0.95 eV), which misses our bar of 0.3 eV, r²SCAN's 72%, DD-PBE0's 30% and HISS's 27%, though a threshold can overstate a level's depth. There HSE06 puts most of the neutral form's hole on N, as is observed. The level's change between oxides is unchecked. HSE06's gap of amorphous InGaZnO₄ is 21% under measured ones, and DD-PBE0's and HISS's are 8 to 9% over.", "cell": {"atoms": "In48 Zn24 O96", "side_Å": 12.98, "film's_density_g/cm³": 6.48}, "site": "cell 5, site 156 (In4), an O that was chosen at random, apart from its cell's others", "that_O_in_the_perfect_film": {"its_metals_(and_how_many_O_each_has)": "In at 2.07 Å (5 O), In at 2.15 Å (6 O), In at 2.23 Å (6 O), In at 2.52 Å (6 O)", "Bader_charge_e": -1.29, "electron's_potential_energy_over_the_mean_at_O_eV": -0.0, "atoms_within_3.5_Å_of_it_xyz": "O 0.00 0.00 0.00; In -1.38 1.45 -0.52; In 0.75 -1.74 -1.01; In 1.79 0.52 1.22; In -0.54 -1.25 2.12; O -0.44 -2.62 0.59; O 0.11 0.72 2.67; O 2.60 -0.99 -0.09; O 1.27 2.62 0.83; O -0.50 -1.99 -2.72; O -3.33 0.71 0.24; O -0.30 2.97 -1.68; O -1.83 2.80 0.97"}, "cell's_gap_eV": {"r²SCAN": 0.92, "HSE06": 1.98, "DD-PBE0": 2.63, "HISS": 2.87, "HSE06, relaxed": 2.05}, "calculated_static_permittivity_in_the_correction": 14.2, "charges": [{"charge": "+1", "starting_structures": "42", "it_is": "N bonded to an O", "bonds": ["O–N at 1.491 Å"], "its_anions": [{"atom": "O", "its_metals_(and_how_many_O_each_has)": "Zn at 2.01 Å (4 O), In at 2.11 Å (5 O)", "Bader_charge_e": -0.88}, {"atom": "N", "its_metals_(and_how_many_O_each_has)": "In at 2.14 Å (4 O), In at 2.15 Å (4 O), In at 2.30 Å (5 O)", "Bader_charge_e": -0.83}], "from_the_chosen_site_Å": 0.74, "film's_change": {"furthest_move": "In by 1.53 Å", "move_over_0.5_Å": "2 In, 1 Zn and 3 O", "bonds_broken": "4 In–O and 2 Zn–O", "bonds_made": "5 In–O and 1 Zn–O"}, "atoms_within_3.5_Å_xyz": "O -0.33 -0.64 0.17; N 0.33 0.64 -0.17; In -0.34 -0.62 2.28; In 1.54 0.14 -1.87; In -1.14 2.16 -0.51; Zn -0.67 -2.18 -1.08; In 2.06 1.00 1.30; O -0.03 -1.21 -2.73; O 0.37 1.32 2.71; O 3.03 -0.17 -0.33; O 1.56 -1.53 2.15; O -2.50 -1.41 -1.16; Zn -3.16 -0.55 0.51; O -2.40 -0.09 2.36; O -3.06 1.40 0.25", "its_own_atoms'_wavenumbers_cm⁻¹": [806, 625, 558, 464, 287, 222], "highest_filled_Kohn–Sham_level,_where_it's_over_the_valence_edge_and_lies_at_the_defect,_from_the_conduction_edge_eV": {"HISS": -2.7, "HSE06, relaxed": -1.81}, "formation_energy_eV": {"r²SCAN": 4.46, "HSE06": 4.55, "DD-PBE0": 4.85, "HISS": 5.25, "HSE06, relaxed": 4.57}, "of_which_the_images'_correction_in_r²SCAN_eV": 0.11, "to_add_for_a_free_energy_eV": {"against": "1 bar of N₂ and 0.2 bar of O₂"}}, {"charge": "0", "starting_structures": "7, of which 1 shared their charge with a band, or had no bond to hold it", "its_anions": [{"atom": "N", "its_metals_(and_how_many_O_each_has)": "In at 2.11 Å (4 O), In at 2.14 Å (5 O), In at 2.24 Å (5 O)", "Bader_charge_e": -1.13, "spin": 0.78}], "atoms_with_at_least_0.1_of_the_hole's_spin": [{"atom": "N", "its_metals_(and_how_many_O_each_has)": "In at 2.11 Å (4 O), In at 2.14 Å (5 O), In at 2.24 Å (5 O)", "Bader_charge_e": -1.13, "spin": 0.78, "is_the_defect's_own_atom": true}], "from_the_chosen_site_Å": 0.24, "film's_change": {"furthest_move": "O by 0.16 Å"}, "atoms_within_3.5_Å_xyz": "N 0.00 0.00 0.00; In -1.53 1.41 -0.34; In 0.69 -1.81 -0.90; In 1.69 0.42 1.42; O -0.54 -2.57 0.77; O 2.61 -1.07 0.10; In -0.64 -1.35 2.42; O -0.01 0.63 2.86; O 1.15 2.57 1.04; O -0.43 2.95 -1.50; O -0.64 -2.19 -2.58", "formation_energy_eV": {"r²SCAN": 4.59, "HSE06": 4.65, "DD-PBE0": 4.65, "HISS": 4.77, "HSE06, relaxed": 4.64}}, {"charge": "−1", "starting_structures": "25", "it_is": "a nitride ion", "its_anions": [{"atom": "N", "its_metals_(and_how_many_O_each_has)": "In at 2.08 Å (4 O), In at 2.11 Å (4 O), In at 2.16 Å (5 O), In at 2.24 Å (5 O)", "Bader_charge_e": -1.52}], "from_the_chosen_site_Å": 0.21, "film's_change": {"furthest_move": "O by 0.50 Å", "bonds_broken": "1 In–O", "bonds_made": "1 In–O"}, "atoms_within_3.5_Å_xyz": "N 0.00 0.00 0.00; In -1.31 1.49 -0.64; In 0.64 -1.71 -1.04; In 1.85 0.60 0.94; In -0.51 -1.07 1.90; O 0.16 0.99 2.59; O -0.50 -2.70 0.56; O 2.70 -0.89 -0.46; O 1.39 2.74 0.59; O -3.32 0.83 0.09; O -2.58 -0.60 2.18; O -1.77 2.87 0.87; Zn -0.08 2.93 1.90; O -0.38 -1.93 -2.89", "its_own_atoms'_wavenumbers_cm⁻¹": [682, 529, 422], "highest_filled_Kohn–Sham_level,_where_it's_over_the_valence_edge_and_lies_at_the_defect,_from_the_conduction_edge_eV": {"r²SCAN": -0.43, "HSE06": -1.31, "DD-PBE0": -1.95, "HISS": -2.1, "HSE06, relaxed": -1.37}, "formation_energy_eV": {"r²SCAN": 4.43, "HSE06": 4.21, "DD-PBE0": 3.94, "HISS": 4.02, "HSE06, relaxed": 4.16}, "of_which_the_images'_correction_in_r²SCAN_eV": 0.1, "to_add_for_a_free_energy_eV": {"against": "1 bar of N₂ and 0.2 bar of O₂"}}], "between_the_charges'_forms_in_r²SCAN_Å": {"+1 and 0": 0.9, "+1 and −1": 0.6, "0 and −1": 0.4}, "levels_from_the_conduction_edge_eV": {"(+1/−1)": {"r²SCAN": -0.01, "HSE06": -0.17, "DD-PBE0": -0.46, "HISS": -0.62, "HSE06, relaxed": -0.2}, "(+1/0)": {"r²SCAN": 0.12, "HSE06": 0.09, "DD-PBE0": -0.2, "HISS": -0.48, "HSE06, relaxed": 0.07}, "(0/−1)": {"r²SCAN": -0.15, "HSE06": -0.44, "DD-PBE0": -0.72, "HISS": -0.75, "HSE06, relaxed": -0.47}}, "those_levels_over_the_valence_edge_eV": {"(+1/−1)": {"r²SCAN": 0.91, "HSE06": 1.81, "DD-PBE0": 2.17, "HISS": 2.25, "HSE06, relaxed": 1.85}, "(+1/0)": {"r²SCAN": 1.05, "HSE06": 2.07, "DD-PBE0": 2.43, "HISS": 2.38, "HSE06, relaxed": 2.12}, "(0/−1)": {"r²SCAN": 0.77, "HSE06": 1.54, "DD-PBE0": 1.91, "HISS": 2.12, "HSE06, relaxed": 1.58}}, "correlation_energy_U,_the_second_electron's_level_less_the_first's_eV": {"r²SCAN": -0.28, "HSE06": -0.53, "DD-PBE0": -0.52, "HISS": -0.27, "HSE06, relaxed": -0.54}, "stablest_of_these_charges_at_the_conduction_edge,_before_any_hop": {"r²SCAN": "−1", "HSE06": "−1", "DD-PBE0": "−1", "HISS": "−1", "HSE06, relaxed": "−1"}, "those_methods_agree_on_it": true, "formation_energy_of_this_site's_bare_vacancy,_before_any_settling_elsewhere,_by_charge_eV": {"+2": {"r²SCAN": 2.88, "HSE06": 2.97, "DD-PBE0": 3.56, "HISS": 4.07, "HSE06, relaxed": 3.0}, "0": {"r²SCAN": 2.98, "HSE06": 2.7, "DD-PBE0": 2.71, "HISS": 2.99, "HSE06, relaxed": 2.7}}, "energy_of_filling_it_from_½N₂,_with_electrons_at_the_conduction_edge_eV": {"from charge 0 to −1": {"r²SCAN": 1.45, "HSE06": 1.51, "DD-PBE0": 1.23, "HISS": 1.02, "HSE06, relaxed": 1.46}, "from charge +2 to −1": {"r²SCAN": 1.55, "HSE06": 1.24, "DD-PBE0": 0.38, "HISS": -0.05, "HSE06, relaxed": 1.16}}, "note_on_the_runs": "A run of rough relaxations has up to four, with the time of all and the steps of the longest.", "run_times": ["rough r²SCAN relaxations of a search, in our DFT code, 36 runs (168 atoms): 60 to 1,535 s each on 4 vCPUs (AMD EPYC, Intel Xeon).", "relaxations with a learned potential, and not DFT, 2 runs (168 atoms): 6 s each on one shared H100.", "r²SCAN relaxation and single point, in our DFT code, 6 runs (168 atoms): 171 to 499 s each on 8 vCPUs (AMD EPYC, AMD EPYC 9755).", "single points in HSE06, DD-PBE0, HISS, with the search for lower states, in our DFT code, 3 runs (168 atoms): 40 to 108 s each on one H100.", "HSE06 relaxation and single point, in our DFT code, 3 runs (168 atoms): 23 to 46 s each on one H100.", "r²SCAN force constants by finite differences, in our DFT code, 3 runs (168 atoms): 163 to 414 s each on 8 vCPUs (AMD EPYC, AMD EPYC 9755).", "the molecule N₂ in each method, with its modes, in our DFT code (2 atoms): 221 s on 8 vCPUs (AMD EPYC 9755).", "the molecule O₂ in each method, in our DFT code (2 atoms): 246 s on 8 vCPUs (AMD EPYC).", "single points in HSE06, DD-PBE0, HISS, with the search for lower states, in our DFT code (168 atoms): 37 s on one H200.", "HSE06 relaxation and single point, in our DFT code (168 atoms): 25 s on one H200.", "single points in r²SCAN, HSE06, DD-PBE0, HISS, with the search for lower states, in our DFT code (168 atoms): 121 s on one H200.", "single points in HSE06, with the search for lower states, in our DFT code (168 atoms): 36 s on one H200."]}